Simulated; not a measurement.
{"formula": "CuVO3F", "space_group": "P-1", "property": "dielectric response", "method": {"name": "r²SCAN finite displacements for the vibrations and the Born charges, by forces and Berry phases, and HSE06 perturbation theory for the electronic permittivity, at 0 K, in its magnetic order", "program": "dft", "known_error": "In our tests of this method on magnetic insulators in which HSE06 gave a value, most of them with a U, the electronic permittivity was typically 5% from the measured one (12 crystals, whose mean errors reached 10%), and the static one typically 7% (15, many measured at room temperature, whose mean errors reached 21%)."}, "notes": ["Perturbation theory here doesn't take r²SCAN with spin, so the electronic permittivity is HSE06's, on the same structure.", "The indices and the reflectance, at normal incidence, hold well below the gap and above the vibrations, and the polarisability is by Clausius and Mossotti's relation. A single permittivity is a mean over directions, and the single index and the reflectance follow from the mean electronic permittivity. The principal indices are listed lowest first, and the birefringence is their spread.", "Tensors have x along a and y in the plane of a and b, and a Born tensor is that of the atom at its site's listed position, with a row for each direction of the field. An element's sites are numbered in the structure's order.", "The listed frequencies are harmonic, at Γ and transverse, with each degenerate set given once. Stability away from Γ wasn't calculated.", "The remaining notes are on the crystal's structure and ground state.", "r²SCAN can choose the wrong magnetic order, or give one to a crystal that really has none."], "caution": "Some of these results are doubtful; see the notes after them.", "values": {"static_permittivity": 21.1, "electronic_permittivity": 4.92, "ionic_permittivity": 16.2, "refractive_index": 2.22, "principal_refractive_indices": [2.029, 2.267, 2.344], "birefringence": 0.315, "reflectance_below_the_gap": 0.143, "electronic_polarisability_Å3_per_formula_unit": 8.84, "static_permittivity_tensor": [[38.0, 0.1, 1.81], [0.1, 15.6, 1.84], [1.81, 1.84, 9.62]], "electronic_permittivity_tensor": [[5.36, -0.34, 0.21], [-0.34, 4.41, 0.35], [0.21, 0.35, 4.98]], "born_charges_e": [{"site": "Cu", "mean": 2.24, "tensor": [[2.01, -0.27, 0.18], [-0.32, 2.26, 0.21], [0.15, 0.23, 2.47]]}, {"site": "V", "mean": 6.06, "tensor": [[7.98, -0.6, 0.19], [-0.21, 5.21, 0.44], [0.28, 0.69, 4.99]]}, {"site": "O1", "mean": -2.07, "tensor": [[-1.29, 0.3, 0.07], [0.17, -3.43, -1.01], [-0.08, -1.1, -1.51]]}, {"site": "O2", "mean": -1.64, "tensor": [[-0.7, -0.02, -0.21], [-0.01, -0.51, -0.25], [-0.12, 0.11, -3.72]]}, {"site": "O3", "mean": -3.13, "tensor": [[-6.54, 0.26, -0.17], [0.25, -1.31, 0.63], [-0.24, 0.42, -1.53]]}, {"site": "F", "mean": -1.46, "tensor": [[-1.45, 0.32, -0.06], [0.11, -2.22, -0.03], [0.01, -0.34, -0.7]]}], "infrared_active_frequencies_cm-1": [120, 175, 205, 238, 274, 295, 323, 341, 383, 429, 459, 485, 520, 654, 948], "permittivity_that_each_adds": [1.37, 4.1, 0.99, 0.4, 0.95, 0.99, 1.53, 1.15, 0.34, 1.16, 0.55, 1.4, 0.27, 0.65, 0.31], "other_optical_frequencies_cm-1": [96, 137, 146, 164, 188, 209, 252, 290, 305, 338, 348, 397, 440, 459, 503, 650, 731, 982], "highest_polar_longitudinal_frequency_cm-1": 1047}, "structure": {"cell": {"a": 3.514, "b": 6.377, "c": 6.368, "alpha": 67.47, "beta": 87.75, "gamma": 83.04}, "sites": [["Cu", "2i", 0.2161, 0.3448, 0.2054], ["V", "2i", 0.2419, 0.1676, 0.7871], ["O", "2i", 0.1869, 0.3941, 0.887], ["O", "2i", 0.2224, 0.3075, 0.513], ["O", "2i", 0.2527, 0.9157, 0.1448], ["F", "2i", 0.312, 0.8576, 0.7415]], "relaxed_in": "r²SCAN", "starting_structure": "a calculated one from the Open Quantum Materials Database"}, "ground_state": {"method": "r²SCAN", "program": "dft", "energy_above_hull_meV_per_atom": 0, "magnetic_order": "antiferromagnetic"}, "notes_on_the_results": {"notes": ["Of the 16.2 that the ions add to the mean permittivity, 4.10 comes from the vibration at 175 cm⁻¹ (kinetic energy 37% O, 24% F, 22% Cu and 18% V), 1.53 from that at 323 cm⁻¹ (77% O and 11% Cu) and 1.40 from that at 485 cm⁻¹ (73% O and 17% F). The lowest vibration that adds 0.1 or more is at 120 cm⁻¹ (59% Cu, 28% V and 10% O), and adds 1.37. The polar vibrations' mean frequency, weighted by what each adds and taken over inverse squares, is 222 cm⁻¹.", "The lowest optical vibration's kinetic energy is 85% Cu, and the highest one's 79% O and 21% V.", "Where the gap without exact exchange is narrow or closed, as it is here, HSE06's electronic permittivity can be far off.", "The structure's symmetry forbids piezoelectricity.", "For comparison, the crystal was relaxed again and calculated wholly in PBEsol, with a U of 7 eV on Cu and 2.4 eV on V. Its volume there is 0.6% larger. Its gap on the k-mesh is then 1.92 eV. That gives a mean electronic permittivity of 6.02 and a static one of 22.1, with the lowest vibration at 89 cm⁻¹. That relaxation, and any run in PBEsol with phonons or Berry phases, count in this record's times, but not in its values.", "The remaining notes are on the crystal's structure and ground state.", "Without a U, the gap in r²SCAN of a compound with moments on an open d shell can be several times too narrow."]}, "run_times": {"this_property": ["r²SCAN finite-difference Γ-point phonons with their ground state (12 atoms, 180 k-points, spin-polarised): 9.0 min on 16 vCPUs (AMD EPYC).", "r²SCAN single point with Berry-phase polarisation, 37 runs (12 atoms, 396 k-points, spin-polarised): 22 to 59 s each on 16 vCPUs, summing to 22 min.", "HSE06 single point (12 atoms, 60 k-points, spin-polarised): 43 s on 16 vCPUs (AMD EPYC).", "HSE06 DFPT permittivity and Born charges with their ground state (12 atoms, 60 k-points, further k-points of its own for the field's response, spin-polarised): 5.9 min on 32 vCPUs (AMD EPYC).", "PBEsol+U single point, 4 runs (12 atoms, spin-polarised): from 11 s (48 k-points, light settings) to 25 s (84 k-points) on 4 vCPUs (AMD EPYC), summing to 81 s.", "PBEsol+U single point (12 atoms, 324 k-points, spin-polarised): 27 s on 16 vCPUs (AMD EPYC).", "PBEsol+U search for the lowest filling of the orbitals, 2 runs (12 atoms, 24 k-points, spin-polarised, light settings): 15 to 28 s each on 4 vCPUs (AMD EPYC).", "PBEsol+U relaxation (12 atoms, 84 k-points, spin-polarised, 7 steps): 8 s on 16 vCPUs (AMD EPYC).", "PBEsol+U single point with band energies, 3 runs (12 atoms, 324 k-points, spin-polarised): from 23 s (bands at 61 k-points) to 37 s (bands at 221 k-points) on 16 vCPUs (AMD EPYC), summing to 83 s.", "PBEsol+U DFPT Γ-point phonons, permittivity and Born charges with their ground state (12 atoms, 128 k-points, further k-points of its own for the field's response, spin-polarised): 1.8 min on 16 vCPUs (AMD EPYC).", "Together these used 13 vCPU-hours."]}}